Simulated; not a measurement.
{"material": "amorphous Sb₃₇Ge₃₁Te₂₇Se₅", "nominal_atomic_percent": {"Ge": 31.0, "Sb": 37.0, "Se": 5.0, "Te": 27.0}, "how_its_cells_were_made": "A learned potential (a NEP) cooled 6 melts of about 100 atoms (starting temperature 1200 K) at 0.7 K/ps, under 0.3 GPa, and another, PET-MAD, annealed them. VASP, in r²SCAN+rVV10 without spin, then relaxed each glass's atoms and volume at 0 K. The melts were cooled under a load, which was chosen to bring six trial glasses near their measured densities. So fast a quench leaves more disorder than a real glass has, and the composition may really crystallise or unmix.", "cell": "Number 2 of 6. One cell's values scatter about the glass's.", "atoms_in_the_cell": {"Ge": 32, "Sb": 38, "Se": 5, "Te": 28}, "structure": {"method": "A learned potential's quench, last relaxed in r²SCAN+rVV10 by our DFT code.", "cubic_cell_side_angstrom": 14.788, "positions_angstrom": {"Ge": [[7.21, 2.35, 11.19], [10.99, 14.42, 8.23], [4.26, 13.33, 4.55], [13.37, 10.02, 1.89], [7.9, 1.28, 1.1], [8.9, 7.63, 2.51], [3.68, 12.6, 0.73], [4.16, 8.67, 5.42], [2.47, 4.13, 0.45], [14.38, 12.88, 8.13], [2.1, 14.22, 5.4], [2.56, 8.34, 2.06], [11.52, 10.91, 3.42], [1.9, 1.41, 8.56], [11.93, 4.4, 7.76], [11.25, 5.83, 11.01], [11.27, 10.53, 9.37], [8.1, 9.96, 2.11], [5.99, 2.77, 0.92], [5.18, 11.72, 13.7], [13.37, 12.28, 5.97], [10.98, 12.72, 6.41], [13.19, 14.58, 9.41], [7.87, 12.08, 8.43], [1.86, 13.79, 7.84], [13.86, 6.07, 1.36], [8.4, 11.05, 12.03], [4.06, 11.37, 3.0], [11.63, 9.17, 0.3], [2.73, 14.59, 14.32], [9.31, 5.17, 9.31], [5.88, 0.26, 3.77]], "Sb": [[5.37, 0.42, 10.56], [13.79, 1.87, 6.14], [13.89, 13.57, 11.81], [10.63, 12.36, 11.26], [5.91, 5.76, 7.46], [1.34, 5.67, 6.95], [3.4, 11.65, 8.54], [9.32, 2.37, 3.06], [2.93, 1.96, 10.92], [14.0, 10.38, 9.14], [14.19, 2.21, 8.97], [9.89, 7.17, 0.02], [11.48, 14.38, 14.63], [0.62, 5.42, 9.81], [1.35, 10.96, 3.39], [9.68, 13.38, 4.14], [10.09, 3.67, 13.62], [4.6, 2.6, 3.2], [11.76, 0.95, 2.36], [14.73, 13.4, 3.97], [9.15, 1.01, 13.52], [13.78, 9.63, 6.32], [5.69, 4.61, 11.64], [3.02, 3.27, 6.91], [1.78, 1.99, 4.68], [14.1, 11.84, 14.76], [12.28, 3.24, 0.69], [8.89, 14.15, 9.81], [5.54, 12.81, 7.02], [6.83, 10.2, 10.0], [9.72, 10.5, 7.19], [8.11, 0.81, 5.19], [6.32, 6.57, 3.1], [13.62, 5.8, 13.46], [13.57, 1.26, 13.34], [0.66, 8.03, 13.3], [8.02, 8.61, 13.07], [4.3, 10.72, 11.19]], "Se": [[6.67, 14.09, 1.7], [3.84, 4.3, 9.88], [14.72, 8.05, 2.47], [1.54, 10.04, 5.85], [13.52, 4.41, 5.78]], "Te": [[2.96, 6.79, 14.65], [0.68, 0.54, 0.86], [12.97, 6.69, 9.07], [6.86, 7.98, 5.94], [6.08, 9.52, 0.3], [8.09, 2.92, 8.76], [11.61, 2.74, 11.41], [6.63, 4.11, 4.49], [10.34, 8.46, 10.8], [5.45, 0.72, 7.73], [6.59, 5.23, 0.43], [12.76, 10.07, 12.88], [10.89, 1.73, 6.65], [7.63, 11.37, 4.29], [11.58, 5.36, 2.45], [7.34, 13.05, 13.28], [1.8, 7.84, 10.77], [9.81, 5.84, 6.82], [10.07, 11.31, 1.01], [2.02, 13.84, 11.82], [3.61, 7.43, 7.82], [1.94, 10.78, 14.59], [7.08, 6.58, 10.04], [0.62, 4.3, 2.39], [4.67, 1.67, 13.72], [3.28, 6.5, 4.0], [0.9, 3.93, 13.05], [10.85, 8.41, 4.13]]}}, "density": {"method": "The volume that VASP's r²SCAN+rVV10 gave after the learned potential's quench.", "known_error": "It was about 4% under the measured density in 32 chalcogenide glasses and films.", "g_per_cm3": 5.61}, "thermal_conductivity": {"method": "Calculated by the harmonic theory of Allen and Feldman, in r²SCAN+rVV10 without spin, by our plane-wave PAW DFT code. That relaxed the cell's atoms again at its volume, to 0.003 eV/Å, and found its force constants by perturbation theory, at 300 eV and Γ. They were interpolated to 4×4×4 wavevectors. The long-ranged forces of the Born charges are left out in this cell, where the filled and empty levels at that k-point, which may be a defect's, lie within 0.5 eV, and the levels there are smeared by 0.05 eV. A mode's diffusivity sums its couplings to the others by the heat flux, and we gave that sum's delta function a Gaussian's standard deviation of 0.31 meV, which is four spacings of the lower half of the modes. The modes have Bose–Einstein statistics, and the structure is frozen at every temperature. Anharmonicity, the long free paths of sound waves, any electrons' heat and a film's interfaces are left out.", "known_error": "It usually reads low, and it failed its check on changes. For about 35 chalcogenide glasses and films at room temperature, it gave a median of about 0.75 of the measured value, and 0.6 to 1.15 for eight in ten. Most bulk selenides read about 0.7, as did Ge₂Sb₂Te₅, the best-measured film, while one laboratory's films and two Te-rich glasses mostly read high. It followed the changes among bulk Ge–Ga–Se glasses, but among like tellurides it did worse than assuming none. Other temperatures are unchecked, and many such glasses soften or crystallise below 600 K.", "at_300_k_w_per_m_k": 0.145, "along_x_y_and_z_at_300_k_w_per_m_k": [0.156, 0.134, 0.144], "by_temperature_w_per_m_k": {"100 K": 0.136, "150 K": 0.141, "200 K": 0.143, "250 K": 0.144, "300 K": 0.145, "400 K": 0.145, "500 K": 0.145, "600 K": 0.145}}, "run_times": ["r²SCAN+rVV10 relaxation, perturbation theory and Allen–Feldman sums in our DFT code (103 atoms): 3,203 s on 16 vCPUs (AMD EPYC)."]}